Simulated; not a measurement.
{"formula": "Ga3O3(PO4)", "space_group": "R3m", "property": "point defect", "of": {"defect": "V on Ga's site"}, "method": {"name": "HSE06 supercell at one k-point, with the atoms held where r²SCAN left them after a search in PBEsol, and corrected for its size", "program": "VASP 6.6.1, with our DFT code for the band gap and the permittivities, and pydefect 0.10.1 for the correction", "known_error": "Twelve levels of V to Ni in five semiconductors, none an oxide or halide, lay 0.2 eV too near the valence band on average and up to 0.75."}, "notes": ["Charges from +2 to −2 were calculated, in a supercell of 88 atoms whose images lie 10.2 Å apart. There, at one mean-value k-point, away from Γ, VASP relaxed 26 defect structures with PBEsol, and then, with r²SCAN, the best at each charge that the defect held. A relaxation stops, often at its first step in the second functional, once it is predicted to gain under 4 meV more in the first or 8 meV in the second, and that gain is counted. One that runs out of steps may have up to 50 meV left. The size correction (after Kumagai and Oba) uses a static permittivity of 7.6 to 9.4 by axis.", "VASP then ran HSE06 on four of the defect's structures and on the perfect cell, with the atoms held. Those are the states that were stable in r²SCAN or might become so, with any other spin that lay lowest in PBEsol but that neither of the two could hold, and the hybrid hasn't tested any other charge. The valence-band top is the perfect cell's highest level, moved by r²SCAN's step from its k-point to the true top, and the gap of 5.4 eV is HSE06's by our DFT code.", "Where V has a partly filled d or f shell, its levels are less sure, since its structures and spins come from semilocal functionals, and a hybrid too can misplace such a shell.", "Only the nearest neighbours are listed, so longer bonds may be left out.", "The remaining notes are on the crystal's structure and ground state.", "The gap in r²SCAN is typically 20 to 30% too narrow, by our tests."], "caution": "Some of these results are doubtful; see the notes after them.", "structure": {"cell": {"a": 7.904, "c": 6.739}, "sites": [["Ga", "9b", 0.1299, 0.8701, 0], ["P", "3a", 0, 0, 0.5894], ["O", "3a", 0, 0, 0.8238], ["O", "9b", 0.207, 0.793, 0.772], ["O", "9b", 0.2265, 0.7735, 0.1965]], "relaxed_in": "r²SCAN", "starting_structure": "a measured one from the Crystallography Open Database"}, "values": {"host_band_gap_eV": 5.43, "stable_charges": [2, 1, 0], "transition_levels": [{"charges": "+2/+1", "above_valence_band_eV": 1.09, "below_conduction_band_eV": 4.34}, {"charges": "+1/0", "above_valence_band_eV": 2.68, "below_conduction_band_eV": 2.75}]}, "ground_state": {"method": "r²SCAN", "program": "our DFT code", "energy_above_hull_meV_per_atom": 0, "magnetic_order": "none"}, "notes_on_the_results": {"notes": ["As the Fermi level rises through the gap, the defect's charge goes from +2 to +1, then 0. (+2/+1) lies 1.09 eV above the valence-band top and 4.34 eV below the conduction-band bottom. (+1/0) lies 2.68 eV above the valence-band top and 2.75 eV below the conduction-band bottom. No negative state was found to be stable in the gap (though the crossing (0/−1) lies only 0.29 eV inside the conduction band).", "Counting from the valence-band top, the study from r²SCAN's energies, in the same gap, has (+2/+1) at 1.67 eV; (+1/0) at 3.11 eV.", "At a charge of +2, it has 5 O at 1.76 to 2.14 Å, where Ga had 5 O at 1.86 to 2.14 Å. At a charge of +1, with one unpaired electron and 89% of the atoms' spin on one V, it has 5 O at 1.81 to 2.10 Å, where Ga had 5 O at 1.86 to 2.14 Å. At a charge of 0, with two unpaired electrons and 95% of the atoms' spin on one V, it has 5 O at 1.92 to 2.11 Å, where Ga had 5 O at 1.86 to 2.14 Å.", "At a charge of −1, HSE06 leaves a force of 1.1 eV/Å, net of any in the perfect cell, on an atom of a localised state that misses being stable by 0.29 eV, so that state might gain up to some tenths of an eV by relaxing.", "HSE06 often makes so wide a gap too narrow, by a few tenths of an eV or, in the widest, by over 2 eV, so levels may lie further from one edge or both than is given, and one just inside the true gap may be missed."]}, "run_times": {"this_property": ["Our DFT code, r²SCAN single point (11 atoms, 100 k-points): 9 s on 4 vCPUs (AMD EPYC).", "Our DFT code, HSE06 single point with band energies (11 atoms, 54 k-points, bands at 3 k-points): 27 s on 16 vCPUs (AMD EPYC).", "Our DFT code, r²SCAN single point with band energies (11 atoms, 160 k-points, bands at 4 k-points): 14 s on 4 vCPUs (AMD EPYC).", "Our DFT code, r²SCAN DFPT Γ-point phonons, permittivity and Born charges with their ground state (11 atoms, 100 k-points, further k-points of its own for the field's response): 19 s on 16 vCPUs (AMD EPYC).", "pydefect, finite-size charge corrections, 28 runs: 2 to 4 s each on 4 vCPUs, summing to 70 s.", "Its runs, timed or not, include those on the perfect crystal, and the semilocal search for the defect's structures."]}}